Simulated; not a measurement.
{"formula": "B", "space_group": "Pnnm", "property": "relaxed structure and formation energy", "method": {"name": "r²SCAN", "program": "dft", "known_error": "On elements in our tests, it missed measured volumes by 1.5% on average."}, "notes": ["A learned potential took the relaxation's first steps, and DFT finished it. No distortion of lower symmetry was looked for, except any that an order of spins or orbitals brings, so the crystal may be unstable against one.", "The hull is built from a list of measured and predicted phases of these elements, in the same method. Most of those were relaxed by a learned potential and then loosely by DFT, which in a few left the potential's cell as it was.", "A label such as B1 counts that element's sites, in the structure's order.", "A real form can lie above another if it is made at high pressure or temperature. DFT can also misrank two forms, as r²SCAN puts rutile above anatase, and hcp Co above bcc.", "The gap in r²SCAN is typically 20 to 30% too narrow, by our tests."], "structure": {"cell": {"a": 5.031, "b": 5.6, "c": 6.935}, "sites": [["B", "4g", 0.1479, 0.2292, 0], ["B", "4g", 0.3302, 0.9807, 0], ["B", "4g", 0.3357, 0.4924, 0], ["B", "8h", 0.1531, 0.4072, 0.2081], ["B", "8h", 0.1606, 0.7192, 0.1253]], "relaxed_in": "r²SCAN", "before_relaxation": {"source": "a calculated one from the Materials Project", "space_group": "Pnnm", "cell": {"a": 5.032, "b": 5.6, "c": 6.939}, "sites": [["B", "4g", 0.148, 0.229, 0], ["B", "4g", 0.3301, 0.9805, 0], ["B", "4g", 0.3358, 0.4923, 0], ["B", "8h", 0.1531, 0.4071, 0.2081], ["B", "8h", 0.1607, 0.7192, 0.1253]]}}, "values": {"formation_energy_eV_per_atom": 0.029, "energy_above_hull_meV_per_atom": 29, "cohesive_energy_eV_per_atom": 6.16, "band_gap_eV": 1.61, "gap_is_direct": false, "least_direct_gap_eV": 1.83, "density_g_per_cm3": 2.57, "volume_Å3_per_atom": 6.98, "magnetic_order": "none", "dimensions_of_bonding": 3, "is_polar": false, "nearest_neighbours_Å": {"B–B": 1.66}, "neighbours": {"B1": "6 B (1 at 1.67, 3 at 1.75 and 2 at 1.80 Å)", "B2": "6 B at 1.67 to 2.07 Å", "B3": "6 B at 1.66 to 1.78 Å", "B4": "7 B at 1.75 to 2.07 Å", "B5": "7 B at 1.74 to 1.90 Å"}}, "measured": ["The measured band gap is 2.1 eV, at an unstated temperature, by optical absorption, taken here to be of the form with space group Pnnm (Zarechnaya, thesis, 2010).", "The measured bulk modulus is 227 GPa, at 293 K, by x-ray diffraction under pressure, on single crystals (Zarechnaya et al., Physical Review B, 2010).", "The measured hardness is 50 GPa, a Vickers hardness (quoted by Chen et al., arXiv:1102.4063, 2011).", "A measured gap includes the effects of vibrations and of spin–orbit coupling, which usually narrow it, and an optical one is lower again by the exciton's binding. Where the gap is indirect, a value that isn't said to be direct or indirect may be the lowest direct gap.", "Measured: band gap 2.1 eV (γ (orthorhombic)).", "Measured on B (phase not stated): cohesive energy 6.03 eV per atom (sublimation energy).", "Measured on B (phase not stated): cohesive energy 5.81 eV per atom.", "Measured on B (rhombohedral, R-3m): cohesive energy 5.77 eV per atom.", "Measured: density 2.52 g/cm³ (γ (orthorhombic)).", "Measured on B (amorphous): formation enthalpy 0.9 kcal/mol (298 K, relative to crystalline beta boron).", "Measured on B (amorphous): formation enthalpy 0.0394 eV/atom (298 K).", "Measured on B (R-3m): volume 7.84 Å³/atom (297 K, diffraction).", "Measured on B (R-3m): volume 7.32 Å³/atom (diffraction)."], "notes_on_the_results": {"notes": ["The formation energy is relative to α-rhombohedral B.", "Another structure of this formula, a measured one (COD 9017847) in space group R-3m, lies 29 meV per atom below the crystal. That structure has a formation energy of 0.000 eV per atom and 7.2 Å³ per atom, and is listed with 12 atoms in its primitive cell. On its own mesh of k-points, that structure's gap is 1.8 eV in r²SCAN.", "The relaxed crystal is itself among the listed phases, one from the Materials Project, and the Materials Project or the COD lists a sample in its space group.", "No moments survive from a start with parallel spins.", "The band gap is indirect, from a point near k = (0, 0.16, 0.36) to a point near k = (0.17, 0.37, 0.5). The least direct gap lies at a point near k = (0.12, 0.31, 0.46). Here k is in the reciprocal axes of the conventional cell."]}, "run_times": {"relaxation_and_ground_state": ["r²SCAN single point (28 atoms, 48 k-points, spin-polarised): 13 s on 4 vCPUs (AMD EPYC).", "r²SCAN single point (28 atoms, 200 k-points): 4 s on 16 vCPUs (AMD EPYC).", "r²SCAN relaxation (28 atoms, 48 k-points, 6 steps): 7 s on 16 vCPUs (AMD EPYC).", "r²SCAN single point with band energies, 3 runs (28 atoms, 48 k-points): from 2 s (bands at 42 k-points) to 4 s (bands at 81 k-points) on 16 vCPUs (AMD EPYC), summing to 8 s.", "r²SCAN single point with band energies, 2 runs (28 atoms, 48 k-points, bands at 15 k-points): 4 s each on 4 vCPUs (AMD EPYC).", "Together these used 6.5 vCPU-minutes."]}}